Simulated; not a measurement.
{"formula": "V5Al8", "space_group": "Fmm2", "property": "relaxed structure and formation energy", "method": {"name": "r²SCAN", "program": "dft", "known_error": "On magnetic metals in our tests, it missed measured formation enthalpies by 0.08 eV per atom and volumes by 2% on average. Its competing phases and elements may have used any of our builds. Put on one zero, their energies agreed within 0.13 meV per atom in nine of ten, but about one magnetic run in fifty ended in another state."}, "notes": ["A learned potential took the relaxation's first steps, and DFT finished it. No distortion of lower symmetry was looked for, except any that an order of spins or orbitals brings, so the crystal may be unstable against one.", "In our tests the cohesive energies of 22 transition metals missed by 0.4 eV per atom on average, and a compound carries its elements' errors in proportion.", "The states at the Fermi level are averaged over about 0.1 eV.", "A label such as V1 counts that element's sites, in the structure's order.", "The formation energy is relative to bcc V and fcc Al.", "r²SCAN can give a metal moments that are too large, or that the real one lacks, and can choose the wrong order.", "r²SCAN's large moments on V made several metals' volumes over 5% too large in our tests."], "caution": "Some of these results are doubtful; see the notes after them.", "structure": {"cell": {"a": 12.947, "b": 13.142, "c": 9.233}, "sites": [["V", "4a", 0, 0, 0], ["V", "4a", 0, 0, 0.3016], ["V", "8c", 0, 0.168, 0.4828], ["V", "8d", 0.1766, 0, 0.83], ["V", "16e", 0.1808, 0.1741, 0.6452], ["Al", "8c", 0, 0.1063, 0.7574], ["Al", "8c", 0, 0.1927, 0.1894], ["Al", "8d", 0.1119, 0, 0.5408], ["Al", "8d", 0.179, 0, 0.1297], ["Al", "16e", 0.1325, 0.1715, 0.9653], ["Al", "16e", 0.1715, 0.1488, 0.336]], "relaxed_in": "r²SCAN", "before_relaxation": {"source": "a calculated one from the Materials Project", "space_group": "I-43m", "cell": {"a": 9.199}, "sites": [["V", "8c", 0.1732, 0.1732, 0.1732], ["V", "12e", 0.3464, 0, 0], ["Al", "8c", 0.3887, 0.3887, 0.3887], ["Al", "24g", 0.1813, 0.1813, 0.4756]]}}, "values": {"formation_energy_eV_per_atom": -0.301, "energy_above_hull_meV_per_atom": 44, "cohesive_energy_eV_per_atom": 4.31, "band_gap_eV": 0.0, "states_at_fermi_level_per_eV_per_atom": 0.23, "unenhanced_sommerfeld_coefficient_mJ_per_K2_per_mol_of_atoms": 0.55, "density_g_per_cm3": 3.98, "volume_Å3_per_atom": 15.11, "magnetic_order": "antiferromagnetic", "kind_of_order_is_decided_in_this_method": true, "net_moment_μB_per_formula_unit": 0.0, "dimensions_of_bonding": 3, "is_polar": true, "nearest_neighbours_Å": {"V–Al": 2.61}, "neighbours": {"V1, V2 and V5": "10 Al at 2.61 to 3.08 Å and 3 V at 2.68 to 2.85 Å", "V3": "9 Al at 2.61 to 2.73 Å and 3 V (1 at 2.77 and 2 at 2.78 Å) [icosahedron]", "V4": "10 Al (9 at 2.63 to 2.80 and 1 at 3.36 Å) and 3 V (1 at 2.77 and 2 at 2.85 Å)", "Al1": "6 V at 2.64 to 2.76 Å and 6 Al (3 at 2.71, 1 at 2.80 and 2 at 2.84 Å) [icosahedron]", "Al2": "6 V at 2.64 to 3.08 Å and 5 Al (2 at 2.66, 2 at 2.70 and 1 at 2.71 Å)", "Al3": "7 V (6 at 2.64 to 2.80 and 1 at 3.36 Å) and 6 Al (3 at 2.83, 2 at 2.84 and 1 at 2.90 Å)", "Al4 and Al6": "6 V at 2.61 to 2.98 Å and 5 Al at 2.66 to 2.83 Å", "Al5": "6 V at 2.64 to 3.02 Å and 5 Al at 2.69 to 2.82 Å"}, "lowest_mixture_of_other_formulas": [{"formula": "VAl", "space_group": "P2_1/m", "share_of_atoms": 0.538, "formation_energy_eV_per_atom": -0.351, "structure_is_from": "OQMD"}, {"formula": "VAl3", "space_group": "I4/mmm", "share_of_atoms": 0.462, "formation_energy_eV_per_atom": -0.336, "structure_is_from": "the Materials Project"}], "energy_above_that_mixture_meV_per_atom": 44}, "measured": ["Measured on V5Al8 (I-43m): band gap 0 eV (metallic, no gap).", "Measured on V5Al8 (I-43m): density 4.004 g/cm³ (X-ray).", "Measured on Al8V5 (gamma-brass, Cu5Zn8 type, I-43m): density 3.97 g/cm³ (single crystal).", "Measured on V5Al8 (I-43m): formation enthalpy -70 kcal/mol (298 K).", "Measured on V5Al8 (I-43m): formation enthalpy -293 kJ/mol, or -0.234 eV/atom (298 K)."], "notes_on_the_results": {"notes": ["The hull is built from a list of measured and predicted phases of these elements, in the same method. Most of those were relaxed by a learned potential and then loosely by DFT, which in a few left the potential's cell as it was. Where a further search of such a phase's structure and magnetic order ended lower and lowers the hull, that result counts.", "The crystal's relaxation began in space group I-43m with 26 atoms in the primitive cell, and didn't keep that symmetry.", "Learned potentials relaxed some other structures of this formula and put them higher, and DFT didn't calculate them, so one may still be lower.", "A non-collinear magnetic order, of which none was calculated, is likely to be lower."]}, "run_times": {"relaxation_and_ground_state": ["The learned potential PET-OMat, first guess at the structure, which DFT may not use (26 atoms): 12 s on 4 vCPUs (Intel Xeon).", "r²SCAN single point, 29 runs: from 8 s (26 atoms, 5×5×5 k-mesh, light settings) to 8.5 min (26 atoms, 5×5×5 k-mesh, spin-polarised, light settings) on 4 vCPUs, summing to 65 min.", "r²SCAN single point, 16 runs (spin-polarised): from 11 s to 7.1 min (both of those: 26 atoms, 5×5×5 k-mesh, light settings) on 16 vCPUs, summing to 19 min.", "r²SCAN single point (26 atoms, 5×5×5 k-mesh, spin-polarised, light settings): 5 s on one H100 GPU.", "r²SCAN relaxation (26 atoms, 5×5×5 k-mesh, spin-polarised, 6 steps): 44 s on 4 vCPUs (Intel Xeon 6975P-C).", "r²SCAN relaxation, 3 runs (spin-polarised): from 28 s (26 atoms, 5×5×5 k-mesh, 7 steps) to 38 s (52 atoms, 48 k-points, 6 steps) on 16 vCPUs (AMD EPYC), summing to 98 s.", "r²SCAN single point, 3 runs (26 atoms, 5×5×5 k-mesh, spin-polarised, light settings): 42 to 90 s each on one H100 GPU, summing to 3.4 min.", "r²SCAN single point, 4 runs (26 atoms, 5×5×5 k-mesh, spin-polarised, light settings): 2.2 to 7.1 min each on 16 vCPUs (AMD EPYC), summing to 15 min.", "r²SCAN single point (26 atoms, 5×5×5 k-mesh, spin-polarised, light settings): 6.7 min on 4 vCPUs (Intel Xeon Platinum 8488C).", "r²SCAN single point, with its SCF unconverged, 6 runs (26 atoms, 5×5×5 k-mesh, spin-polarised, light settings): 14 to 64 min each on 4 vCPUs (Intel Xeon), summing to 2.8 h.", "r²SCAN single point with band energies (52 atoms, 144 k-points, bands at 71 k-points, spin-polarised): 9 s on one H100 GPU.", "Together these used 26 vCPU-hours and 3.7 min of an H100."]}}